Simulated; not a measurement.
{"formula": "CuMg2O3", "space_group": "Immm", "property": "electric field gradients and quadrupole couplings", "method": {"name": "r²SCAN+U (U = 3 eV on Cu)", "program": "dft", "known_error": "In our tests on 74 crystals, none a known magnet or with a U, 83 quadrupole couplings lay typically 10% from the measured ones, but small ones can be far off, and in four salts with nearly degenerate d orbitals Fe's Mössbauer splittings were mostly 1.6 to 3 times too large."}, "notes": ["The gradients are for atoms at rest. Vzz is the tensor's principal value of largest size. A coupling is the size of eQVzz/h, for the isotope's tabulated quadrupole moment Q (Stone, IAEA, INDC(NDS)-0833, 2021). A site's number counts its element's sites in the structure's order.", "The gradients are those of the magnetic state, whose order, uneven filling of the orbitals or slight distortion can give a site a gradient or an asymmetry that the structure's symmetry forbids. Where it makes a site's atoms differ, the largest is given. An NQR line leaves out the hyperfine field of that order, which would split it.", "The remaining notes are on the crystal's structure and ground state.", "In our tests on ten oxides and oxychlorides of divalent Cu, the gap in r²SCAN with a U missed measured ones by 0.4 eV on average, and was from 1.0 too narrow to 0.4 too wide.", "r²SCAN+U can choose the wrong magnetic order, or give one to a crystal that really has none."], "caution": "The crystal's structure or ground state is in some doubt; see the notes after the results.", "structure": {"cell": {"a": 3.038, "b": 4.06, "c": 9.089}, "sites": [["Cu", "2a", 0, 0, 0], ["Mg", "4i", 0, 0, 0.3325], ["O", "2d", 0.5, 0, 0.5], ["O", "4j", 0.5, 0, 0.1726]], "relaxed_in": "r²SCAN+U (U = 3 eV on Cu)", "starting_structure": "a calculated one from the Open Quantum Materials Database"}, "values": {"sites": {"Cu": {"Vzz_1e21_V_per_m2": 27.0, "asymmetry": 0.07, "Vzz_axis": "along b (towards a neighbouring O)", "isotope": "63Cu", "quadrupole_coupling_size_MHz": 144, "highest_NQR_line_MHz": 71.9}, "Mg": {"Vzz_1e21_V_per_m2": -1.47, "asymmetry": 0.15, "isotope": "25Mg", "quadrupole_coupling_size_MHz": 7.08, "highest_NQR_line_MHz": 2.11}, "O1": {"Vzz_1e21_V_per_m2": 8.87, "asymmetry": 0.08, "isotope": "17O", "quadrupole_coupling_size_MHz": 5.49, "highest_NQR_line_MHz": 1.64}, "O2": {"Vzz_1e21_V_per_m2": -2.54, "asymmetry": 0.18, "isotope": "17O", "quadrupole_coupling_size_MHz": 1.57, "highest_NQR_line_MHz": 0.468}}}, "ground_state": {"method": "r²SCAN+U", "program": "dft", "energy_above_hull_meV_per_atom": 66, "magnetic_order": "antiferromagnetic"}, "notes_on_the_results": {"notes": ["By Löwdin's projections, Cu's d orbitals hold 9.31 electrons, and dxy + dx²−y² − (dxz + dyz)/2 − dz² is +0.67, with z along the axis of Vzz. These counts move charge from anions to cations, so they compare only between sites with like neighbours, and to about 0.03 electron. A positive imbalance makes Vzz more positive, but uneven p orbitals, which aren't counted, often outweigh it.", "The remaining notes are on the crystal's structure and ground state.", "The electrons with a U may settle in several states, and this is the lowest that a search found in this cell."]}, "run_times": {"this_property": ["r²SCAN+U single point with electric field gradients (12 atoms, 400 k-points, spin-polarised): 13 s on 16 vCPUs (AMD EPYC).", "r²SCAN+U single point (12 atoms, 400 k-points, spin-polarised): 18 s on 16 vCPUs (AMD EPYC).", "Together these used 8.3 vCPU-minutes."]}}